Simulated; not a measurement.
{"formula": "Sc4Ni2PdCu", "space_group": "R-3m", "property": "relaxed structure and formation energy", "method": {"name": "r²SCAN", "program": "dft", "known_error": "On alloys and other crystals with few anions or none in our tests, it missed measured formation enthalpies by 0.05 eV per atom and volumes by 1.5% on average. Its competing phases and elements may have used any of our builds. Put on one zero, their energies agreed within 0.13 meV per atom in nine of ten, but about one magnetic run in fifty ended in another state."}, "notes": ["A learned potential took the relaxation's first steps, and DFT finished it. No distortion of lower symmetry was looked for, except any that an order of spins or orbitals brings, so the crystal may be unstable against one.", "The hull is built from a list of measured and predicted phases of these elements, in the same method. Most of those were relaxed by a learned potential and then loosely by DFT, which in a few left the potential's cell as it was.", "In our tests the cohesive energies of 22 transition metals missed by 0.4 eV per atom on average, and a compound carries its elements' errors in proportion.", "The states at the Fermi level are averaged over about 0.1 eV.", "A label such as Sc1 counts that element's sites, in the structure's order.", "Our list of phases has no other structure of this formula, so none was compared."], "values": {"formation_energy_eV_per_atom": -0.519, "energy_above_hull_meV_per_atom": 9, "cohesive_energy_eV_per_atom": 4.7, "band_gap_eV": 0.0, "states_at_fermi_level_per_eV_per_atom": 0.6, "unenhanced_sommerfeld_coefficient_mJ_per_K2_per_mol_of_atoms": 1.41, "density_g_per_cm3": 5.87, "volume_Å3_per_atom": 16.52, "magnetic_order": "none", "dimensions_of_bonding": 3, "is_polar": false, "nearest_neighbours_Å": {"Sc–Cu": 2.75, "Sc–Ni": 2.76, "Sc–Pd": 2.79}, "neighbours": {"Sc1": "3 Cu at 2.77 Å, 4 Ni (1 at 2.77 and 3 at 2.79 Å), 1 Pd at 2.81 Å and 6 Sc (3 at 3.17 and 3 at 3.21 Å)", "Sc2": "1 Cu at 2.75 Å, 4 Ni (3 at 2.76 and 1 at 2.79 Å), 3 Pd at 2.79 Å and 6 Sc (3 at 3.21 and 3 at 3.25 Å)", "Ni": "8 Sc (3 at 2.76, 1 at 2.77 and 4 at 2.79 Å), 3 Pd at 3.20 Å and 3 Cu at 3.22 Å", "Pd": "8 Sc (6 at 2.79 and 2 at 2.81 Å) and 6 Ni at 3.20 Å", "Cu": "8 Sc (2 at 2.75 and 6 at 2.77 Å) and 6 Ni at 3.22 Å"}, "lowest_mixture_of_other_formulas": [{"formula": "Sc3Ni2Cu", "space_group": "P4/mmm", "share_of_atoms": 0.75, "formation_energy_eV_per_atom": -0.402, "structure_is_from": "Alexandria"}, {"formula": "ScPd", "space_group": "Pm-3m", "share_of_atoms": 0.25, "formation_energy_eV_per_atom": -0.908, "structure_is_from": "the Materials Project"}], "energy_above_that_mixture_meV_per_atom": 9}, "structure": {"cell": {"a": 4.536, "c": 22.249}, "sites": [["Sc", "6c", 0, 0, 0.1264], ["Sc", "6c", 0, 0, 0.3764], ["Ni", "6c", 0, 0, 0.2508], ["Pd", "3a", 0, 0, 0], ["Cu", "3b", 0, 0, 0.5]], "relaxed_in": "r²SCAN", "before_relaxation": {"source": "a calculated one from the Alexandria database", "space_group": "R-3m", "cell": {"a": 4.568, "c": 22.393}, "sites": [["Sc", "6c", 0, 0, 0.1261], ["Sc", "6c", 0, 0, 0.3762], ["Ni", "6c", 0, 0, 0.2505], ["Pd", "3a", 0, 0, 0], ["Cu", "3b", 0, 0, 0.5]]}}, "notes_on_the_results": {"notes": ["The formation energy is relative to hcp Sc (ferromagnetic in r²SCAN, unlike the real metal; the moments lower that metal by about 40 meV per Sc atom), ferromagnetic fcc Ni, fcc Pd (ferromagnetic in r²SCAN, unlike the real metal; the moments lower that metal by about 10 meV per Pd atom) and fcc Cu.", "No lower state came from starting with parallel or opposed spins. The first, coarse run had moments, which died in the relaxation."]}, "run_times": {"relaxation_and_ground_state": ["The learned potential PET-OMat, first guess at the structure, which DFT may not use (8 atoms): 9 s on 4 vCPUs (Intel Xeon).", "r²SCAN single point, 9 runs: from 7 s (8 atoms, 256 k-points, light settings) to 34 s (16 atoms, 128 k-points, spin-polarised, light settings) on 4 vCPUs (AMD EPYC), summing to 2.9 min.", "r²SCAN single point, 2 runs (16 atoms, 128 k-points, spin-polarised, light settings): 19 to 28 s each on 16 vCPUs (AMD EPYC).", "r²SCAN relaxation, 2 runs (8 atoms, 256 k-points, spin-polarised, 4 steps): 11 to 16 s each on 16 vCPUs (AMD EPYC).", "r²SCAN single point with band energies (8 atoms, 392 k-points, bands at 180 k-points): 5 s on 16 vCPUs (AMD EPYC).", "Together these used 33 vCPU-minutes."]}}